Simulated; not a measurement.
{"formula": "KNiUTe3", "space_group": "Cmcm", "property": "Bader charges", "method": {"name": "r²SCAN+rVV10, with Bader's analysis of the density", "program": "our DFT code", "known_error": "In our tests on over 100 crystals, our DFT code's and VASP's mean charges of an element differed by 0.01 e in the median, and by about 0.3 e at most, in perchlorates, where our DFT code's match a calculation with all the electrons."}, "notes": ["Sites are numbered by element in the order of the structure's list, and are given only where an element's atoms differ by 0.05 e or more.", "A Bader charge is not an oxidation state: in a salt it's usually smaller, and in an alloy it also counts how the atoms share the space.", "Our own script averages the atoms' charges, and gives any maximum of the density on a bond between two like atoms of a non-metal or metalloid to those atoms.", "Electrons between the atoms, as in an electride, count as an atom's unless the density has a maximum there.", "The values leave out spin–orbit coupling.", "The remaining notes are on the crystal's structure and ground state.", "A partly filled 5f shell has several states in r²SCAN, and a calculation can end in one that is up to 0.1 eV per atom above the lowest, with another gap and another ranking of the magnetic orders. In our tests, r²SCAN's volumes for metals with moments on uranium ran from 4% too small to 7% too large.", "DFT can miss strong correlation in the 5f bands of uranium, so the real states at the Fermi level may be quite different.", "r²SCAN+rVV10 can give a metal moments that are too large, or that the real one lacks, and can choose the wrong order."], "caution": "The crystal's structure or ground state is in some doubt; see the notes after the results.", "structure": {"cell": {"a": 4.227, "b": 15.414, "c": 11.368}, "sites": [["K", "4c", 0, 0.2564, 0.25], ["Ni", "4c", 0, 0.5335, 0.25], ["U", "4a", 0, 0, 0], ["Te", "4c", 0, 0.9363, 0.25], ["Te", "8f", 0, 0.3663, 0.5684]], "relaxed_in": "r²SCAN+rVV10", "starting_structure": "a calculated one from the Open Quantum Materials Database"}, "values": {"mean_charges_e": {"K": 0.81, "Ni": 0.11, "U": 1.7, "Te": -0.87}, "charges_of_unlike_sites_e": {"Te1": -0.82, "Te2": -0.9}, "mean_basin_volumes_Å3": {"K": 21.8, "Ni": 16.0, "U": 22.0, "Te": 41.8}}, "ground_state": {"method": "r²SCAN+rVV10", "program": "our DFT code", "energy_above_hull_meV_per_atom": 35, "magnetic_order": "antiferromagnetic", "kind_of_order_is_decided_in_this_method": false}, "notes_on_the_results": {"notes": ["The remaining notes are on the crystal's structure and ground state.", "The ground state's moments on uranium are the spins alone, without the orbital moments that spin–orbit coupling brings. The real moments on uranium, and their order, may be quite different, and in many such metals they vanish.", "The magnetic order is undecided, since the lowest states are too close to rank with confidence."]}, "run_times": {"this_property": ["Our DFT code, r²SCAN+rVV10 single point with Bader charges (24 atoms, 144 k-points, spin-polarised): 8.6 min on 16 vCPUs (Intel Xeon)."]}}